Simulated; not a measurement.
{"formula": "CsAu", "space_group": "Cmcm", "property": "orbital make-up of the electronic states", "method": {"name": "r²SCAN, with Löwdin's projections of the states", "program": "our DFT code", "known_error": "In our tests on 61 crystals, our DFT code and VASP agreed within 0.05 eV on a centre and 1 point on a share nine times in ten, but another choice of orbitals often changes a share by 10 to 60% of itself, and typically moves a centre by 0.1 eV, or by 0.3 for an early metal's d and 0.7 for a metal's p."}, "notes": ["Our DFT code projects the states on free atoms' orbitals, made orthogonal by Löwdin's method, and our own script averages over energy, so counts and shares are approximate.", "A shell's centre is the mean energy of the middle 80% of its filled states, over all its element's atoms, and its marks are the means around their 10% and 90% points. Its count includes its share of the bonds, so a formally empty shell has one too.", "Energies are from the valence-band top, and states are counted down to −12 eV, or −17 for Cs 5p. A shell may have gaps between its marks, so its centre is a mean and needn't be a level. Weight in a distant band can pull a mark far out, and the centre too.", "The shares of the highest filled and the lowest empty state are means over any states that are degenerate with them. Those within 0.3 eV can differ, since a flatter band nearby can outweigh that state.", "The empty d shell of Cs isn't projected on, so the other atoms' shares take in part of that weight.", "These states are calculated without spin–orbit coupling, which would split Au 5d and Cs 5p.", "The remaining notes are on the crystal's structure and ground state.", "In an intermetallic compound, boride, carbide or silicide of a transition metal, the gap in r²SCAN can be too wide as well as too narrow."], "caution": "Some of these results are doubtful; see the notes after them.", "structure": {"cell": {"a": 5.053, "b": 12.71, "c": 4.998}, "sites": [["Cs", "4c", 0, 0.1411, 0.25], ["Au", "4c", 0, 0.4392, 0.25]], "relaxed_in": "r²SCAN", "starting_structure": "a calculated one from the Alexandria database"}, "values": {"filled_shells": {"Cs 5p": {"electrons_per_atom": 6.0, "centre_eV": -9.66, "lower_mark_eV": -10.0, "upper_mark_eV": -9.4}, "Au 5d": {"electrons_per_atom": 9.9, "centre_eV": -3.23, "lower_mark_eV": -4.0, "upper_mark_eV": -2.5}}, "shares_within_0.3_eV_of_the_valence_band_top_percent": {"Au 5d": 5, "the rest": 95}, "shares_within_0.3_eV_of_the_conduction_band_bottom_percent": {"Au 5d": 1, "the rest": 99}, "shares_of_the_highest_filled_state_percent": {"Au 5d": 4, "the rest": 96}, "shares_of_the_lowest_empty_state_percent": {"Au 5d": 1, "the rest": 99}}, "ground_state": {"method": "r²SCAN", "program": "our DFT code", "energy_above_hull_meV_per_atom": 0, "magnetic_order": "none"}, "notes_on_the_results": {"notes": ["The highest energy at which Cs 5p holds most of the states is −9.35 eV, and the next band begins 4.65 eV above that.", "The rest of the states lies in shells that aren't named, such as most elements' outer s, or in no orbital, as between the atoms. At the valence-band top and conduction-band bottom it is so large that the named shells are a poor description. Most metals' empty p shells aren't projected on, so their neighbours' counts and shares take in part of that weight."]}, "run_times": {"this_property": ["Our DFT code, r²SCAN single point with density of states (4 atoms, 6×6×6 k-mesh, 1,584-point k-mesh for the density of states): 15 s on 16 vCPUs (Intel Xeon)."]}}